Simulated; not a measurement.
{"material": "amorphous Ga₀.₆Y₀.₄O₀.₉₁N₀.₃₉ on InGaAs₂", "family": "amorphous insulators on silicon, germanium and other cubic channels", "design": {"channel": "InGaAs2", "host": "Ga", "guest": "Y", "share": 0.4, "nitrogen": 0.3}, "what": "one periodic stack of amorphous Ga₀.₆Y₀.₄O₀.₉₁N₀.₃₉ and InGaAs₂(001), with two interfaces", "formula": "Ga66In24Y28As40N30O72", "method": "A stack is periodic, with two abrupt interfaces on InGaAs₂(001), and has no native oxide, interlayer, hydrogen or fixed charge. Both of the channel's faces end in Ga and In. The insulator has just enough extra anions to take the electrons of the faces' cut bonds. The channel is an unstrained, ordered cell of eight atoms, and not a random alloy. The insulator was melted and quenched between the faces by the learned potential PET-MAD, with every mass set to 25 u, under restraints that keep the channel whole, its back bonds free of anions, the anions apart and the film unpolarised. Then r²SCAN relaxed it for up to about eight steps at one k-point, with the channel's inner planes held, and lined up the two sides by the potentials at their atoms. The insulator's edges are medians over 6 cells of the glass alone, which PET-MAD quenched and r²SCAN relaxed. They are from PBE0 with 1/ε∞ of exact exchange, in one snapshot of PET-MAD's zero-point and 300 K vibrations. The channel's edges are HSE06's at r²SCAN's lattice, with the valence edge raised as spin–orbit coupling raises r²SCAN's. The code is our DFT code, but for the channel's lattice and spin–orbit shift and the glass's ε∞, which are VASP's.", "check_against_measurements": {"summary": "This method failed its check, against internal photoemission from one group on 12 channels and photoemission from seven groups on silicon. Between channels, a change in the insulator's conduction edge over the channel's valence edge was 0.68 eV off (root mean square), where 0.5 was allowed and predicting no change gives 0.70. A change of insulator was 0.69 eV off for electrons, against 0.64, and 0.87 for holes, against 0.92. Without silica, both were about twice as far off as predicting no change. Against internal photoemission, the conduction edges of insulators other than silica lay 0.5 eV too low on silicon, on average, and 0.5 eV too high on germanium. Barriers for holes were 0.7 eV too high on average, and Al₂O₃'s and HfO₂'s on silicon 0.9 to 2.3 eV too high. Nine of the alloy channels weren't compared, SiGe among them. The channel's gap, which the barrier for electrons subtracts, is unchecked, as are the density, the permittivity and the bonds.", "properties": {}}, "caveats": ["The potential feels no long-range field, and it sets where the ions near the interface end up, and so the interface's dipole. Melting eight pairs again in r²SCAN moved their mean barriers by up to 0.7 eV, and the standard errors leave that out.", "A stack has a gap if r²SCAN gives it over 0.3 eV at its one k-point. The others are averaged in, and the mean is unsound if they are the majority.", "By our own rule, a cell is partly crystallised if its cations' strongest Bragg peak is over half a perfect crystal's. Glassy ones have 0.15 to 0.4 of it, and some lie between.", "The hybrid's gaps of these glasses can miss those of real films by about 2 eV either way. Silica's is 9.9 eV against a measured 8.9 (Afanas'ev and Stesmans, 2000)."], "this_stack": {"electron_barrier_ev": 1.228, "hole_barrier_ev": 2.069, "r2scan_gap_at_one_k_point_ev": 0.577}, "mean_of_all_stacks": {"electron_barrier_ev": 1.586, "hole_barrier_ev": 1.712, "percent_with_a_gap": 90.0}, "partly_crystallised": false, "strongest_bragg_peak_of_the_cations": 0.2, "mean_atom_of_the_channel_faces": {"bonds_to_insulator_anions": 2.125, "bonds_to_insulator_cations": 0.125, "bonds_along_the_face": 0.0, "share_with_under_four_bonds": 0.0}, "largest_force_left_ev_angstrom": 1.012, "quench_ps": 13.8, "structure_from_learned_potential": {"lattice_angstrom": [[11.782, 0.0, 0.0], [0.0, 11.782, 0.0], [0.0, 0.0, 34.466]], "sites_fractional": [["Ga", 0.0117, 0.0163, 0.419], ["In", 0.3031, 0.3097, 0.4361], ["Ga", 0.9551, 0.4493, 0.4195], ["In", 0.2117, 0.7284, 0.45], ["Ga", 0.5209, 0.0512, 0.4323], ["In", 0.7682, 0.2184, 0.4322], ["Ga", 0.514, 0.5243, 0.4134], ["In", 0.7794, 0.7961, 0.4327], ["As", 0.1255, 0.3729, 0.3847], ["As", 0.3844, 0.1444, 0.3876], ["As", 0.1286, 0.8672, 0.3884], ["As", 0.3694, 0.6496, 0.3875], ["As", 0.6235, 0.3684, 0.3821], ["As", 0.891, 0.1326, 0.378], ["As", 0.6173, 0.8932, 0.3904], ["As", 0.8889, 0.6363, 0.3888], ["Ga", 0.0101, 0.2579, 0.3396], ["In", 0.2546, 0.0023, 0.345], ["Ga", 0.0071, 0.7533, 0.3439], ["In", 0.2554, 0.5099, 0.3427], ["Ga", 0.5029, 0.2547, 0.3413], ["In", 0.749, 0.9998, 0.3417], ["Ga", 0.499, 0.7568, 0.345], ["In", 0.7535, 0.5071, 0.3443], ["As", 0.1151, 0.125, 0.2991], ["As", 0.385, 0.375, 0.2991], ["As", 0.1151, 0.625, 0.2991], ["As", 0.385, 0.875, 0.2991], ["As", 0.6151, 0.125, 0.2991], ["As", 0.885, 0.375, 0.2991], ["As", 0.6151, 0.625, 0.2991], ["As", 0.885, 0.875, 0.2991], ["Ga", 0.0, 0.0, 0.2564], ["In", 0.25, 0.25, 0.2564], ["Ga", 0.0, 0.5, 0.2564], ["In", 0.25, 0.75, 0.2564], ["Ga", 0.5, 0.0, 0.2564], ["In", 0.75, 0.25, 0.2564], ["Ga", 0.5, 0.5, 0.2564], ["In", 0.75, 0.75, 0.2564], ["As", 0.1151, 0.375, 0.2136], ["As", 0.385, 0.125, 0.2136], ["As", 0.1151, 0.875, 0.2136], ["As", 0.385, 0.625, 0.2136], ["As", 0.6151, 0.375, 0.2136], ["As", 0.885, 0.125, 0.2136], ["As", 0.6151, 0.875, 0.2136], ["As", 0.885, 0.625, 0.2136], ["Ga", 0.0, 0.25, 0.1709], ["In", 0.25, 0.0, 0.1709], ["Ga", 0.0, 0.75, 0.1709], ["In", 0.25, 0.5, 0.1709], ["Ga", 0.5, 0.25, 0.1709], ["In", 0.75, 0.0, 0.1709], ["Ga", 0.5, 0.75, 0.1709], ["In", 0.75, 0.5, 0.1709], ["As", 0.1151, 0.125, 0.1282], ["As", 0.385, 0.375, 0.1282], ["As", 0.1151, 0.625, 0.1282], ["As", 0.385, 0.875, 0.1282], ["As", 0.6151, 0.125, 0.1282], ["As", 0.885, 0.375, 0.1282], ["As", 0.6151, 0.625, 0.1282], ["As", 0.885, 0.875, 0.1282], ["Ga", 0.0024, 0.9983, 0.0868], ["In", 0.2463, 0.2512, 0.0838], ["Ga", 0.0017, 0.5055, 0.0857], ["In", 0.2474, 0.7485, 0.0816], ["Ga", 0.4988, 0.0011, 0.0855], ["In", 0.7538, 0.2467, 0.0863], ["Ga", 0.4982, 0.5065, 0.0853], ["In", 0.7478, 0.7505, 0.0826], ["As", 0.1084, 0.3821, 0.0408], ["As", 0.3847, 0.1226, 0.0411], ["As", 0.0966, 0.8718, 0.0418], ["As", 0.3917, 0.6266, 0.0373], ["As", 0.624, 0.3833, 0.0472], ["As", 0.8871, 0.1198, 0.0436], ["As", 0.6094, 0.8831, 0.0389], ["As", 0.8915, 0.6268, 0.04], ["Ga", 0.9733, 0.2641, 0.0004], ["In", 0.2455, 0.9873, 0.003], ["Ga", 0.9727, 0.7602, 0.9888], ["In", 0.2846, 0.462, 0.0005], ["Ga", 0.5196, 0.2503, 0.0066], ["In", 0.7677, 0.9878, 0.997], ["Ga", 0.4766, 0.7857, 0.9919], ["In", 0.768, 0.4845, 0.0009], ["Y", 0.6967, 0.8016, 0.5519], ["O", 0.833, 0.8313, 0.9695], ["N", 0.4461, 0.4237, 0.4531], ["O", 0.1403, 0.9379, 0.6363], ["Y", 0.4896, 0.7999, 0.7748], ["O", 0.6386, 0.4013, 0.7043], ["N", 0.8711, 0.3879, 0.5499], ["O", 0.3326, 0.8407, 0.9813], ["Y", 0.4614, 0.465, 0.6148], ["Ga", 0.341, 0.264, 0.7277], ["Ga", 0.8425, 0.4253, 0.4935], ["N", 0.6083, 0.0197, 0.8861], ["Y", 0.0375, 0.4268, 0.824], ["O", 0.4184, 0.8083, 0.7105], ["Ga", 0.7658, 0.5473, 0.9003], ["O", 0.2712, 0.8357, 0.5657], ["N", 0.2144, 0.9499, 0.726], ["Y", 0.8931, 0.9913, 0.503], ["O", 0.0448, 0.4914, 0.6053], ["Ga", 0.0694, 0.1557, 0.5694], ["Ga", 0.0306, 0.4187, 0.5564], ["O", 0.0313, 0.5545, 0.7771], ["Ga", 0.3822, 0.5092, 0.498], ["Y", 0.2354, 0.7758, 0.8309], ["N", 0.7014, 0.4167, 0.7915], ["Ga", 0.6768, 0.5847, 0.48], ["Ga", 0.4596, 0.7366, 0.6631], ["N", 0.0967, 0.472, 0.691], ["O", 0.5582, 0.6691, 0.8175], ["Y", 0.9484, 0.6946, 0.5159], ["N", 0.6672, 0.4267, 0.4982], ["Ga", 0.9705, 0.9165, 0.8012], ["Ga", 0.9472, 0.4957, 0.6907], ["O", 0.6101, 0.5024, 0.9037], ["Y", 0.3286, 0.3361, 0.8424], ["Ga", 0.0348, 0.0934, 0.9385], ["Ga", 0.7662, 0.3942, 0.7417], ["Ga", 0.8345, 0.3252, 0.8685], ["O", 0.2831, 0.4642, 0.6275], ["Ga", 0.2111, 0.0584, 0.4816], ["O", 0.1778, 0.9192, 0.8672], ["O", 0.6233, 0.1823, 0.9741], ["Y", 0.7985, 0.0361, 0.8846], ["O", 0.7022, 0.0526, 0.7094], ["Ga", 0.6318, 0.2811, 0.8026], ["Ga", 0.9366, 0.6057, 0.6091], ["O", 0.725, 0.1424, 0.7903], ["O", 0.5541, 0.3082, 0.6312], ["Ga", 0.2744, 0.8702, 0.6175], ["N", 0.8996, 0.4633, 0.8798], ["N", 0.3533, 0.4227, 0.721], ["O", 0.1613, 0.7061, 0.706], ["O", 0.4259, 0.358, 0.9851], ["O", 0.7251, 0.9925, 0.5318], ["N", 0.5061, 0.2218, 0.8235], ["N", 0.6191, 0.0616, 0.6253], ["O", 0.3997, 0.4831, 0.8684], ["Ga", 0.1444, 0.097, 0.6544], ["O", 0.0476, 0.7807, 0.8142], ["Ga", 0.9171, 0.1992, 0.6937], ["Ga", 0.751, 0.2227, 0.9474], ["Y", 0.2062, 0.5332, 0.7486], ["O", 0.4436, 0.253, 0.8977], ["Ga", 0.5885, 0.4913, 0.5425], ["Ga", 0.1223, 0.5159, 0.4822], ["N", 0.138, 0.2024, 0.6148], ["O", 0.771, 0.5941, 0.9534], ["O", 0.7809, 0.9038, 0.5989], ["Y", 0.4056, 0.825, 0.5129], ["O", 0.8319, 0.0782, 0.9481], ["O", 0.0262, 0.7197, 0.6319], ["Ga", 0.5589, 0.1888, 0.5963], ["O", 0.6719, 0.8801, 0.7757], ["O", 0.8452, 0.5312, 0.646], ["Y", 0.0986, 0.1375, 0.8454], ["Ga", 0.1675, 0.903, 0.5333], ["O", 0.8682, 0.1962, 0.4887], ["O", 0.3755, 0.9517, 0.9143], ["O", 0.8344, 0.5838, 0.4852], ["Ga", 0.1356, 0.0895, 0.7455], ["O", 0.3036, 0.7087, 0.7731], ["N", 0.2541, 0.1845, 0.7652], ["O", 0.377, 0.9084, 0.8207], ["O", 0.1764, 0.0604, 0.5393], ["O", 0.8286, 0.5293, 0.722], ["O", 0.8156, 0.2512, 0.6568], ["O", 0.9315, 0.2642, 0.8267], ["O", 0.8481, 0.9074, 0.8361], ["Y", 0.2992, 0.278, 0.5381], ["Ga", 0.2661, 0.7996, 0.7299], ["N", 0.5869, 0.7952, 0.638], ["Y", 0.4985, 0.6396, 0.8767], ["Y", 0.2195, 0.8221, 0.9286], ["Y", 0.3853, 0.0217, 0.6989], ["O", 0.1381, 0.3206, 0.8674], ["Ga", 0.7768, 0.7882, 0.753], ["O", 0.2481, 0.4228, 0.4895], ["Ga", 0.8867, 0.1778, 0.7819], ["Y", 0.9635, 0.8794, 0.6031], ["O", 0.5255, 0.9002, 0.5578], ["N", 0.7351, 0.7067, 0.8868], ["O", 0.4888, 0.9643, 0.477], ["Ga", 0.7591, 0.0602, 0.5843], ["Y", 0.6918, 0.6072, 0.6805], ["N", 0.006, 0.4082, 0.4702], ["Ga", 0.6591, 0.5736, 0.7905], ["O", 0.0747, 0.7299, 0.952], ["N", 0.7953, 0.6784, 0.7946], ["Y", 0.1927, 0.3353, 0.6559], ["O", 0.8015, 0.8057, 0.4964], ["N", 0.5617, 0.7861, 0.9433], ["N", 0.918, 0.0942, 0.5649], ["O", 0.4794, 0.1855, 0.7178], ["O", 0.0151, 0.8659, 0.5369], ["Ga", 0.4983, 0.4828, 0.7166], ["N", 0.6981, 0.2107, 0.5673], ["O", 0.2782, 0.1762, 0.6803], ["N", 0.0986, 0.2828, 0.5353], ["N", 0.0548, 0.239, 0.955], ["O", 0.2112, 0.4384, 0.8032], ["Ga", 0.841, 0.2288, 0.542], ["N", 0.0115, 0.0659, 0.7875], ["O", 0.9334, 0.8289, 0.7529], ["O", 0.1411, 0.9887, 0.9521], ["O", 0.4961, 0.9882, 0.7545], ["O", 0.8906, 0.938, 0.442], ["O", 0.8146, 0.3899, 0.4363], ["O", 0.3217, 0.7224, 0.8819], ["Ga", 0.9568, 0.6826, 0.7851], ["Ga", 0.5283, 0.9284, 0.6123], ["Y", 0.0468, 0.8751, 0.6966], ["O", 0.7469, 0.7668, 0.7025], ["O", 0.3089, 0.1854, 0.4829], ["N", 0.4317, 0.4494, 0.5469], ["O", 0.9856, 0.0783, 0.8882], ["Ga", 0.033, 0.2498, 0.484], ["Ga", 0.3197, 0.9858, 0.8675], ["Y", 0.092, 0.3933, 0.9236], ["Y", 0.6326, 0.2134, 0.6822], ["N", 0.2408, 0.8935, 0.4841], ["N", 0.0704, 0.1043, 0.4615], ["Ga", 0.6516, 0.0289, 0.7588], ["O", 0.6077, 0.65, 0.5246], ["N", 0.8707, 0.2736, 0.7386], ["O", 0.2863, 0.1269, 0.8476], ["O", 0.3571, 0.6622, 0.4893], ["Y", 0.3943, 0.0912, 0.7948], ["Y", 0.173, 0.6093, 0.6467], ["Ga", 0.5738, 0.3336, 0.4665], ["O", 0.0689, 0.5584, 0.5311], ["N", 0.7308, 0.2269, 0.89], ["Y", 0.4528, 0.4077, 0.9245], ["O", 0.8377, 0.3328, 0.9753], ["Y", 0.5667, 0.0783, 0.5196], ["Y", 0.7276, 0.9187, 0.6633], ["O", 0.3173, 0.73, 0.6386], ["O", 0.6412, 0.5008, 0.5935], ["O", 0.8669, 0.6967, 0.5727], ["O", 0.3873, 0.9633, 0.6359], ["Y", 0.7641, 0.3695, 0.6069], ["Ga", 0.5281, 0.9234, 0.9167], ["Ga", 0.7787, 0.7665, 0.8414], ["N", 0.0433, 0.1042, 0.698], ["N", 0.6078, 0.1746, 0.4603], ["Ga", 0.7218, 0.7445, 0.9415], ["O", 0.2546, 0.4549, 0.941], ["O", 0.4473, 0.1725, 0.5594], ["O", 0.5842, 0.6025, 0.7416], ["Ga", 0.561, 0.1718, 0.8763], ["O", 0.9101, 0.9233, 0.6611], ["O", 0.5019, 0.577, 0.6688], ["O", 0.6189, 0.6288, 0.4346]]}, "structure_after_r2scan": {"lattice_angstrom": [[11.782, 0.0, 0.0], [0.0, 11.782, 0.0], [0.0, 0.0, 34.466]], "sites_fractional": [["Ga", 0.0061, 0.0021, 0.4213], ["In", 0.2986, 0.2954, 0.437], ["Ga", 0.9323, 0.4312, 0.4188], ["In", 0.2053, 0.7111, 0.4519], ["Ga", 0.5155, 0.0378, 0.4331], ["In", 0.7718, 0.1899, 0.4375], ["Ga", 0.5091, 0.5228, 0.4189], ["In", 0.7729, 0.784, 0.4343], ["As", 0.1185, 0.3664, 0.3875], ["As", 0.3853, 0.1393, 0.388], ["As", 0.1289, 0.8609, 0.3891], ["As", 0.3679, 0.6425, 0.3879], ["As", 0.63, 0.3931, 0.3796], ["As", 0.8901, 0.1219, 0.379], ["As", 0.614, 0.8842, 0.3912], ["As", 0.8932, 0.6318, 0.3915], ["Ga", 0.0075, 0.2541, 0.3409], ["In", 0.2517, 0.9996, 0.3451], ["Ga", 0.0071, 0.7523, 0.3439], ["In", 0.2485, 0.5029, 0.344], ["Ga", 0.5062, 0.2487, 0.3427], ["In", 0.7441, 0.9931, 0.3421], ["Ga", 0.4972, 0.7537, 0.345], ["In", 0.768, 0.5219, 0.3407], ["As", 0.1151, 0.125, 0.2991], ["As", 0.385, 0.375, 0.2991], ["As", 0.1151, 0.625, 0.2991], ["As", 0.385, 0.875, 0.2991], ["As", 0.6151, 0.125, 0.2991], ["As", 0.885, 0.375, 0.2991], ["As", 0.6151, 0.625, 0.2991], ["As", 0.885, 0.875, 0.2991], ["Ga", 0.0, 0.0, 0.2564], ["In", 0.25, 0.25, 0.2564], ["Ga", 0.0, 0.5, 0.2564], ["In", 0.25, 0.75, 0.2564], ["Ga", 0.5, 0.0, 0.2564], ["In", 0.75, 0.25, 0.2564], ["Ga", 0.5, 0.5, 0.2564], ["In", 0.75, 0.75, 0.2564], ["As", 0.1151, 0.375, 0.2136], ["As", 0.385, 0.125, 0.2136], ["As", 0.1151, 0.875, 0.2136], ["As", 0.385, 0.625, 0.2136], ["As", 0.6151, 0.375, 0.2136], ["As", 0.885, 0.125, 0.2136], ["As", 0.6151, 0.875, 0.2136], ["As", 0.885, 0.625, 0.2136], ["Ga", 0.0, 0.25, 0.1709], ["In", 0.25, 0.0, 0.1709], ["Ga", 0.0, 0.75, 0.1709], ["In", 0.25, 0.5, 0.1709], ["Ga", 0.5, 0.25, 0.1709], ["In", 0.75, 0.0, 0.1709], ["Ga", 0.5, 0.75, 0.1709], ["In", 0.75, 0.5, 0.1709], ["As", 0.1151, 0.125, 0.1282], ["As", 0.385, 0.375, 0.1282], ["As", 0.1151, 0.625, 0.1282], ["As", 0.385, 0.875, 0.1282], ["As", 0.6151, 0.125, 0.1282], ["As", 0.885, 0.375, 0.1282], ["As", 0.6151, 0.625, 0.1282], ["As", 0.885, 0.875, 0.1282], ["Ga", 0.0043, 0.9959, 0.0868], ["In", 0.247, 0.2495, 0.0832], ["Ga", 0.0046, 0.4995, 0.0857], ["In", 0.2497, 0.7453, 0.0813], ["Ga", 0.5006, 0.9999, 0.0854], ["In", 0.7533, 0.2453, 0.0864], ["Ga", 0.4969, 0.5049, 0.0852], ["In", 0.7497, 0.7477, 0.0835], ["As", 0.1027, 0.3711, 0.0404], ["As", 0.3868, 0.1197, 0.0405], ["As", 0.0986, 0.8691, 0.042], ["As", 0.385, 0.6143, 0.037], ["As", 0.6257, 0.3835, 0.0467], ["As", 0.8785, 0.1075, 0.0443], ["As", 0.6095, 0.8757, 0.0403], ["As", 0.8891, 0.6176, 0.0419], ["Ga", 0.9727, 0.2381, 0.0011], ["In", 0.2575, 0.9737, 0.0026], ["Ga", 0.9746, 0.7469, 0.9923], ["In", 0.2649, 0.4598, 0.9954], ["Ga", 0.5079, 0.2618, 0.0078], ["In", 0.7688, 0.9684, 0.9968], ["Ga", 0.4832, 0.7661, 0.995], ["In", 0.7786, 0.4671, 0.9993], ["Y", 0.6904, 0.7826, 0.5534], ["O", 0.8367, 0.8163, 0.9707], ["N", 0.4439, 0.4101, 0.4549], ["O", 0.1331, 0.9028, 0.6371], ["Y", 0.4808, 0.7618, 0.7794], ["O", 0.6319, 0.3547, 0.712], ["N", 0.8673, 0.3626, 0.5565], ["O", 0.3406, 0.8236, 0.9852], ["Y", 0.456, 0.4365, 0.6167], ["Ga", 0.3344, 0.2221, 0.7306], ["Ga", 0.8377, 0.4094, 0.5038], ["N", 0.6075, 0.9849, 0.8835], ["Y", 0.0354, 0.3927, 0.8257], ["O", 0.4143, 0.768, 0.7136], ["Ga", 0.7777, 0.528, 0.8999], ["O", 0.2687, 0.8096, 0.5669], ["N", 0.2076, 0.9084, 0.7275], ["Y", 0.891, 0.9689, 0.5062], ["O", 0.045, 0.4748, 0.607], ["Ga", 0.0655, 0.1325, 0.5713], ["Ga", 0.028, 0.395, 0.5602], ["O", 0.0275, 0.5169, 0.7781], ["Ga", 0.3708, 0.4896, 0.4995], ["Y", 0.2326, 0.7253, 0.8359], ["N", 0.7113, 0.3723, 0.8014], ["Ga", 0.6772, 0.5699, 0.4836], ["Ga", 0.4549, 0.7018, 0.665], ["N", 0.093, 0.4309, 0.6939], ["O", 0.5545, 0.6297, 0.821], ["Y", 0.9477, 0.6756, 0.5189], ["N", 0.668, 0.4084, 0.5], ["Ga", 0.969, 0.8774, 0.8024], ["Ga", 0.9434, 0.4534, 0.6937], ["O", 0.6288, 0.472, 0.9057], ["Y", 0.3238, 0.3041, 0.851], ["Ga", 0.062, 0.0663, 0.9372], ["Ga", 0.7636, 0.3508, 0.747], ["Ga", 0.8044, 0.3173, 0.8551], ["O", 0.2797, 0.4282, 0.6304], ["Ga", 0.2076, 0.0393, 0.4833], ["O", 0.1757, 0.8614, 0.8733], ["O", 0.6029, 0.2363, 0.9644], ["Y", 0.7944, 0.0225, 0.8834], ["O", 0.6893, 0.0102, 0.7121], ["Ga", 0.6247, 0.2363, 0.8048], ["Ga", 0.9301, 0.5798, 0.614], ["O", 0.7177, 0.1017, 0.7927], ["O", 0.551, 0.2813, 0.6347], ["Ga", 0.2687, 0.8345, 0.6192], ["N", 0.8955, 0.4357, 0.876], ["N", 0.3468, 0.3807, 0.7235], ["O", 0.1599, 0.6629, 0.7095], ["O", 0.4086, 0.3597, 0.9829], ["O", 0.7201, 0.9709, 0.5332], ["N", 0.4918, 0.1868, 0.8231], ["N", 0.6095, 0.0333, 0.6282], ["O", 0.413, 0.4416, 0.8763], ["Ga", 0.1369, 0.0608, 0.6554], ["O", 0.0447, 0.7417, 0.816], ["Ga", 0.9105, 0.1589, 0.6939], ["Ga", 0.744, 0.2179, 0.9421], ["Y", 0.2043, 0.4964, 0.7516], ["O", 0.4328, 0.2092, 0.8983], ["Ga", 0.5804, 0.47, 0.5441], ["Ga", 0.1045, 0.4886, 0.481], ["N", 0.1275, 0.174, 0.6184], ["O", 0.791, 0.5777, 0.9527], ["O", 0.7751, 0.8796, 0.6006], ["Y", 0.4022, 0.8062, 0.5131], ["O", 0.7907, 0.0658, 0.9468], ["O", 0.019, 0.6899, 0.64], ["Ga", 0.5525, 0.1618, 0.5991], ["O", 0.6666, 0.8403, 0.7797], ["O", 0.8407, 0.4959, 0.6494], ["Y", 0.0888, 0.1117, 0.8446], ["Ga", 0.1658, 0.8842, 0.536], ["O", 0.8605, 0.1748, 0.4925], ["O", 0.3801, 0.9146, 0.9148], ["O", 0.8328, 0.5623, 0.4895], ["Ga", 0.1273, 0.0475, 0.7459], ["O", 0.3004, 0.6689, 0.7762], ["N", 0.2419, 0.1449, 0.7671], ["O", 0.3654, 0.8656, 0.823], ["O", 0.1757, 0.0416, 0.5415], ["O", 0.8247, 0.484, 0.7257], ["O", 0.8065, 0.2148, 0.6585], ["O", 0.9249, 0.2306, 0.8251], ["O", 0.8463, 0.8804, 0.837], ["Y", 0.2943, 0.2542, 0.5388], ["Ga", 0.2616, 0.7598, 0.7331], ["N", 0.5757, 0.7669, 0.6386], ["Y", 0.5039, 0.6031, 0.8815], ["Y", 0.2289, 0.7831, 0.9326], ["Y", 0.3793, 0.9808, 0.7013], ["O", 0.1289, 0.2853, 0.8693], ["Ga", 0.7709, 0.7508, 0.7552], ["O", 0.2361, 0.4027, 0.4885], ["Ga", 0.8822, 0.1351, 0.7823], ["Y", 0.9566, 0.8472, 0.6062], ["O", 0.5205, 0.8798, 0.5587], ["N", 0.7314, 0.6841, 0.8876], ["O", 0.4843, 0.9498, 0.4776], ["Ga", 0.7533, 0.0348, 0.5867], ["Y", 0.6876, 0.5634, 0.6868], ["N", 0.9761, 0.3812, 0.4702], ["Ga", 0.6597, 0.5358, 0.7954], ["O", 0.0797, 0.71, 0.9579], ["N", 0.7914, 0.6428, 0.7973], ["Y", 0.1938, 0.2977, 0.6602], ["O", 0.8008, 0.7842, 0.4989], ["N", 0.5695, 0.762, 0.947], ["N", 0.9135, 0.0713, 0.5676], ["O", 0.4717, 0.1441, 0.7199], ["O", 0.0137, 0.8451, 0.5403], ["Ga", 0.4923, 0.4397, 0.7202], ["N", 0.6918, 0.1841, 0.5702], ["O", 0.2716, 0.1326, 0.6828], ["N", 0.0931, 0.2617, 0.5372], ["N", 0.0606, 0.205, 0.9587], ["O", 0.2127, 0.4135, 0.8087], ["Ga", 0.8364, 0.2043, 0.5462], ["N", 0.0067, 0.0264, 0.7886], ["O", 0.9287, 0.7879, 0.754], ["O", 0.1647, 0.9626, 0.9505], ["O", 0.4869, 0.9483, 0.7589], ["O", 0.8835, 0.9258, 0.4443], ["O", 0.785, 0.3662, 0.4215], ["O", 0.3294, 0.6797, 0.8859], ["Ga", 0.9527, 0.6447, 0.787], ["Ga", 0.5189, 0.9014, 0.6137], ["Y", 0.0412, 0.8288, 0.6969], ["O", 0.7341, 0.7276, 0.7053], ["O", 0.306, 0.1668, 0.4835], ["N", 0.4244, 0.4253, 0.5474], ["O", 0.9878, 0.0489, 0.8908], ["Ga", 0.024, 0.2279, 0.4865], ["Ga", 0.3084, 0.9423, 0.8702], ["Y", 0.0584, 0.3622, 0.9239], ["Y", 0.6263, 0.1729, 0.6849], ["N", 0.2365, 0.8757, 0.4864], ["N", 0.0647, 0.0846, 0.4649], ["Ga", 0.6414, 0.9878, 0.7618], ["O", 0.6039, 0.628, 0.5281], ["N", 0.8617, 0.229, 0.7394], ["O", 0.2715, 0.0821, 0.8503], ["O", 0.3478, 0.6424, 0.4907], ["Y", 0.3789, 0.0516, 0.7977], ["Y", 0.1679, 0.5716, 0.6498], ["Ga", 0.5694, 0.3184, 0.469], ["O", 0.057, 0.5291, 0.5308], ["N", 0.7173, 0.2112, 0.8843], ["Y", 0.494, 0.3554, 0.9264], ["O", 0.8477, 0.318, 0.9704], ["Y", 0.5632, 0.0596, 0.5208], ["Y", 0.7182, 0.8809, 0.6652], ["O", 0.3109, 0.6941, 0.6405], ["O", 0.6334, 0.4714, 0.5949], ["O", 0.8701, 0.676, 0.577], ["O", 0.3782, 0.9299, 0.6382], ["Y", 0.753, 0.3397, 0.6111], ["Ga", 0.5321, 0.8901, 0.9162], ["Ga", 0.7722, 0.743, 0.8417], ["N", 0.0358, 0.0643, 0.6989], ["N", 0.6038, 0.1627, 0.4605], ["Ga", 0.729, 0.7243, 0.942], ["O", 0.2024, 0.4486, 0.9408], ["O", 0.4428, 0.152, 0.5611], ["O", 0.5834, 0.5531, 0.7467], ["Ga", 0.5513, 0.1337, 0.8751], ["O", 0.9002, 0.8836, 0.6643], ["O", 0.4999, 0.5402, 0.6728], ["O", 0.6153, 0.6245, 0.4402]]}, "definitions": "The barrier for holes is the channel's valence edge less the insulator's, and that for electrons is the insulator's conduction edge less the channel's. By our own rule, the glass's valence edge passes over one filled level for every 20 anions, which in oxides usually puts it 0.2 to 0.7 eV under the highest, and with nitrogen can put it further. Its conduction edge passes over up to as many empty levels that are spread over fewer than ten atoms.", "run_times": ["r²SCAN and HSE06 on the channel's crystal in our DFT code (8 atoms): 279 s on 16 vCPUs (AMD EPYC).", "melt, quench and vibrations of the glass with PET-MAD, 6 runs (115 atoms): 2,278 to 2,410 s each on 4 vCPUs (AMD EPYC).", "r²SCAN relaxation of the glass in our DFT code, 6 runs (115 atoms): 124 to 442 s each on 16 vCPUs (AMD EPYC, Intel Xeon).", "levels of the glass in our DFT code, once with HSE06 and twice with dielectric-dependent PBE0, 6 runs (115 atoms): 286 to 561 s each on 16 vCPUs (AMD EPYC, Intel Xeon).", "melt and quench of the insulator on the channel with PET-MAD, 10 runs (260 atoms): 672 to 1,534 s each on 16 vCPUs (AMD EPYC, Intel Xeon).", "r²SCAN relaxation of the stack in our DFT code, 10 runs (260 atoms): 292 to 2,366 s each on 16 vCPUs (AMD EPYC, Intel Xeon)."]}